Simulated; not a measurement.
{"formula": "PdGaCrO6", "space_group": "P4_2nm", "property": "phonon spectrum", "method": {"name": "harmonic phonons by finite displacements in r²SCAN", "program": "The DFT code for the forces and phonopy 4.13 for the interpolation, with our own scripts for the force constants and sums", "known_error": "In our tests of r²SCAN on magnetic insulators, mostly with a U, the highest optical frequency at Γ, without any longitudinal shift, was typically 1% from the measured one and at worst 35% (17 crystals), and the entropy, which lacks the spins' part, up to 22% too low (4)."}, "notes": ["The force constants are from frozen waves at 8 distinct wavevectors, on a superlattice that is at least 12 Å across.", "The sums over the modes are given whether or not the crystal survives to each temperature, and leave out anharmonicity, thermal expansion and the spins' part.", "An instability between the calculated wavevectors could be missed, as could a weak one to a uniform strain.", "The Debye temperature is that of a Debye spectrum with the same mean frequency, and can lie far from the usual one, which rests on the sound waves.", "The dispersion's lines are in the reciprocal axes of the conventional cell, and run from Γ up to the wave that doubles the primitive cell. A point with * is interpolated, which is least sure for the lowest branches, and can make a real mode imaginary. Without the LO–TO splitting, its longitudinal modes may be too low at ζ = 0, and any interpolated point is less sure.", "The remaining notes are on the crystal's structure and ground state.", "r²SCAN can choose the wrong magnetic order, or give one to a crystal that really has none."], "caution": "Some of these results are doubtful; see the notes after them.", "values": {"has_imaginary_modes": false, "highest_frequency_cm-1": 753, "optical_frequencies_at_gamma_cm-1": [117, 117, 137, 159, 159, 195, 213, 213, 227, 266, 266, 275, 281, 281, 290, 296, 323, 323, 331, 340, 340, 351, 351, 354, 383, 395, 415, 472, 472, 498, 498, 517, 526, 546, 546, 561, 570, 570, 574, 581, 586, 586, 616, 626, 626, 628, 667, 710, 726, 733, 748], "frequencies_at_zone_boundary_cm-1": {"Z": [74, 74, 82, 82, 161, 161, 175, 175, 178, 178, 200, 200, 248, 248, 252, 252, 294, 294, 324, 324, 326, 326, 346, 346, 350, 350, 380, 380, 407, 407, 464, 464, 509, 509, 542, 542, 543, 543, 574, 574, 579, 579, 584, 584, 602, 602, 624, 624, 647, 647, 718, 718, 742, 742], "M": [99, 99, 130, 130, 152, 152, 180, 180, 214, 214, 226, 226, 264, 264, 287, 287, 291, 291, 297, 297, 318, 318, 339, 339, 340, 340, 354, 354, 390, 390, 494, 494, 498, 498, 524, 524, 554, 554, 554, 554, 578, 578, 580, 580, 595, 595, 637, 637, 694, 694, 713, 713, 734, 734], "A": [102, 102, 126, 126, 174, 174, 202, 213, 219, 219, 220, 234, 257, 257, 263, 263, 263, 264, 289, 296, 296, 307, 333, 340, 340, 346, 369, 378, 409, 409, 482, 482, 507, 508, 508, 525, 540, 556, 556, 560, 579, 579, 585, 592, 593, 593, 635, 635, 697, 700, 703, 716, 733, 735], "X": [139, 139, 162, 162, 172, 172, 181, 181, 191, 191, 208, 208, 245, 245, 258, 258, 290, 290, 313, 313, 314, 314, 339, 339, 359, 359, 370, 370, 401, 401, 456, 456, 519, 519, 536, 536, 545, 545, 566, 566, 583, 583, 622, 622, 625, 625, 638, 638, 683, 683, 690, 690, 749, 749], "R": [146, 146, 154, 154, 172, 172, 179, 179, 194, 194, 218, 218, 245, 245, 279, 279, 287, 287, 296, 296, 305, 305, 319, 319, 365, 365, 380, 380, 403, 403, 450, 450, 516, 516, 539, 539, 560, 560, 571, 571, 584, 584, 615, 615, 624, 624, 636, 636, 683, 683, 693, 693, 747, 747]}, "dispersion_cm-1": {"(ζ, 0, 0)": {"ζ = 0": [0, 0, 0, 116, 116, 137, 159, 159, 195, 213, 213, 227, 266, 266, 275, 281, 281, 289, 296, 323, 323, 331, 340, 340, 351, 351, 353, 383, 395, 415, 472, 472, 498, 498, 517, 526, 546, 546, 561, 570, 570, 574, 581, 586, 586, 616, 626, 626, 628, 667, 710, 726, 733, 748], "ζ = 1/4*": [79, 108, 123, 134, 147, 160, 162, 183, 184, 207, 209, 228, 249, 259, 269, 269, 285, 305, 311, 316, 325, 329, 334, 342, 344, 353, 369, 380, 391, 409, 467, 474, 501, 506, 522, 541, 544, 552, 552, 563, 584, 588, 597, 603, 604, 619, 627, 643, 658, 659, 702, 719, 735, 752], "ζ = 1/2": [139, 139, 162, 162, 172, 172, 181, 181, 191, 191, 208, 208, 245, 245, 258, 258, 290, 290, 313, 313, 314, 314, 339, 339, 359, 359, 370, 370, 401, 401, 456, 456, 519, 519, 536, 536, 545, 545, 566, 566, 583, 583, 622, 622, 625, 625, 638, 638, 683, 683, 690, 690, 749, 749]}, "(ζ, ζ, 0)": {"ζ = 0": [0, 0, 0, 116, 116, 137, 159, 159, 195, 213, 213, 227, 266, 266, 275, 281, 281, 289, 296, 323, 323, 331, 340, 340, 351, 351, 353, 383, 395, 415, 472, 472, 498, 498, 517, 526, 546, 546, 561, 570, 570, 574, 581, 586, 586, 616, 626, 626, 628, 667, 710, 726, 733, 748], "ζ = 1/4": [68, 106, 122, 161, 164, 172, 177, 185, 196, 200, 223, 224, 232, 249, 271, 285, 290, 291, 299, 299, 313, 321, 348, 348, 352, 352, 373, 385, 386, 401, 474, 487, 497, 498, 520, 537, 548, 550, 557, 568, 574, 574, 590, 594, 619, 631, 634, 647, 667, 683, 698, 717, 731, 752], "ζ = 1/2": [99, 99, 130, 130, 152, 152, 180, 180, 214, 214, 226, 226, 264, 264, 287, 287, 291, 291, 297, 297, 318, 318, 339, 339, 340, 340, 354, 354, 390, 390, 494, 494, 498, 498, 524, 524, 554, 554, 554, 554, 578, 578, 580, 580, 595, 595, 637, 637, 694, 694, 713, 713, 734, 734]}, "(0, 0, ζ)": {"ζ = 0": [0, 0, 0, 116, 116, 137, 159, 159, 195, 213, 213, 227, 266, 266, 275, 281, 281, 289, 296, 323, 323, 331, 340, 340, 351, 351, 353, 383, 395, 415, 472, 472, 498, 498, 517, 526, 546, 546, 561, 570, 570, 574, 581, 586, 586, 616, 626, 626, 628, 667, 710, 726, 733, 748], "ζ = 1/4*": [40, 40, 82, 107, 107, 149, 164, 164, 208, 208, 208, 210, 237, 259, 259, 281, 287, 287, 303, 324, 324, 343, 343, 345, 350, 350, 356, 386, 400, 413, 467, 467, 504, 504, 530, 542, 544, 544, 560, 572, 572, 579, 585, 585, 587, 612, 625, 625, 630, 665, 712, 723, 736, 747], "ζ = 1/2": [74, 74, 82, 82, 161, 161, 175, 175, 178, 178, 200, 200, 248, 248, 252, 252, 294, 294, 324, 324, 326, 326, 346, 346, 350, 350, 380, 380, 407, 407, 464, 464, 509, 509, 542, 542, 543, 543, 574, 574, 579, 579, 584, 584, 602, 602, 624, 624, 647, 647, 718, 718, 742, 742]}}, "density_of_states": {"bin_width_cm-1": 40, "percent_of_modes": [0, 1, 2, 5, 9, 7, 6, 10, 8, 7, 2, 3, 5, 8, 10, 7, 3, 5, 4]}, "mean_frequency_cm-1": 410, "mean_frequency_by_element_cm-1": {"Pd": 270, "Ga": 223, "Cr": 309, "O": 482}, "debye_temperature_of_the_mean_frequency_K": 787, "widest_gap_cm-1": 35, "branch_groups": [{"branches": 30, "range_cm-1": [0, 415], "kinetic_energy_percent": {"O": 46, "Ga": 19, "Pd": 18, "Cr": 17}}, {"branches": 24, "range_cm-1": [450, 753], "kinetic_energy_percent": {"O": 93}}], "zero_point_energy_meV_per_atom": 76.3, "vibrational_free_energy_meV_per_atom": {"50 K": 76, "100 K": 75, "200 K": 70, "298 K": 57, "600 K": -15, "1000 K": -165}, "vibrational_entropy_J_per_K_mol_atoms": {"50 K": 0.5, "100 K": 2.6, "200 K": 9.0, "298 K": 15.3, "600 K": 29.7, "1000 K": 41.7}, "isochoric_heat_capacity_J_per_K_mol_atoms": {"50 K": 1.3, "100 K": 5.6, "200 K": 13.3, "298 K": 17.9, "600 K": 22.7, "1000 K": 24.1}, "isochoric_specific_heat_at_298_K_J_per_g_K": 0.496, "mean_on_site_force_constant_N_per_m": {"Pd": 590, "Ga": 249, "Cr": 347, "O": 245}, "rms_displacement_along_one_axis_at_298_K_Å": {"Pd": 0.048, "Ga": 0.062, "Cr": 0.058, "O": 0.069}, "rms_displacement_along_one_axis_at_0_K_Å": {"Pd": 0.028, "Ga": 0.036, "Cr": 0.036, "O": 0.051}, "rms_displacement_by_axis_at_298_K_Å": {"Pd": {"c": 0.045, "perpendicular to c": 0.049}, "Ga": {"c": 0.054, "perpendicular to c": 0.066}, "Cr": {"c": 0.051, "perpendicular to c": 0.062}, "O": {"c": 0.06, "perpendicular to c": 0.073}}}, "structure": {"cell": {"a": 4.47, "c": 8.937}, "sites": [["Pd", "2a", 0, 0, 0], ["Ga", "2a", 0, 0, 0.3323], ["Cr", "2a", 0, 0, 0.665], ["O", "4c", 0.1887, 0.1887, 0.5045], ["O", "4c", 0.1906, 0.1906, 0.8234], ["O", "4c", 0.2038, 0.2038, 0.1689]], "relaxed_in": "r²SCAN", "starting_structure": "a calculated one from the Alexandria database"}, "ground_state": {"method": "r²SCAN", "program": "dft", "energy_above_hull_meV_per_atom": 70, "magnetic_order": "antiferromagnetic"}, "notes_on_the_results": {"notes": ["With so small a gap the electrons are smeared by 0.15 eV, as a metal's are, which can put some of them across it.", "The band gap in r²SCAN is too small for Born charges, so the LO–TO splitting is left out near Γ, and the top of each band of modes may be too low. So may the highest frequency, and any gap between the bands may be too wide or not be real.", "The zone's boundary is listed only where a wave doubles the cell. The softest mode there has 31% of its kinetic energy on Ga, 26% on Pd, 22% on O and 22% on Cr, and moves the atoms mostly perpendicular to c.", "The forces are those of its calculated antiferromagnetic order at 0 K.", "The remaining notes are on the crystal's structure and ground state.", "Without a U, the gap in r²SCAN of a compound with moments on an open d shell can be several times too narrow."]}, "run_times": {"this_property": ["r²SCAN single point, 108 runs (spin-polarised): from 53 s (18 atoms, 512 k-points) to 15 min (72 atoms, 128 k-points) on 16 vCPUs, summing to 10 h.", "phonopy, phonon spectrum and thermal properties from given force constants (18 atoms): 2 s on 4 vCPUs (AMD EPYC).", "phonopy, phonon density of states from given force constants (18 atoms): 2 s on 4 vCPUs (AMD EPYC).", "phonopy, phonon dispersion from given force constants (18 atoms): 1 s on 4 vCPUs (AMD EPYC).", "Together these used 166 vCPU-hours."]}}